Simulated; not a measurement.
{"formula": "Ba4InSn3", "space_group": "Pmm2", "property": "relaxed structure and formation energy", "method": {"name": "r²SCAN", "program": "dft", "known_error": "On alloys and other crystals with few anions or none in our tests, it missed measured formation enthalpies by 0.05 eV per atom and volumes by 1.5% on average. Its competing phases and elements may have used any of our builds. Put on one zero, their energies agreed within 0.13 meV per atom in nine of ten, but about one magnetic run in fifty ended in another state."}, "notes": ["A learned potential took the relaxation's first steps, and DFT finished it. No distortion of lower symmetry was looked for, except any that an order of spins or orbitals brings, so the crystal may be unstable against one.", "The values with spin–orbit coupling rest on a further run, with no atom moved. All the others leave it out.", "The hull is built from a list of measured and predicted phases of these elements, in the same method. Most of those were relaxed by a learned potential and then loosely by DFT, which in a few left the potential's cell as it was.", "The states at the Fermi level are averaged over about 0.1 eV.", "A label such as Ba1 counts that element's sites, in the structure's order.", "The formation energy is relative to bcc Ba, tetragonal In and grey Sn.", "Our list of phases has no other structure of this formula, so none was compared.", "r²SCAN puts grey tin, the reference for Sn, about 0.1 eV per atom too far below white tin, the metal (against the real difference in Mehl et al., arXiv:2010.07168). So a metal's formation energy can be about 0.1 eV too high for each Sn atom, as our fit to measured intermetallics also finds, with a wide scatter. That changes its energy above the hull only where elemental Sn is a competing phase."], "structure": {"cell": {"a": 4.762, "b": 5.31, "c": 12.83}, "sites": [["Ba", "1a", 0, 0, 0], ["Ba", "1b", 0, 0.5, 0.4952], ["Ba", "1c", 0.5, 0, 0.2698], ["Ba", "1d", 0.5, 0.5, 0.7707], ["In", "1a", 0, 0, 0.7033], ["Sn", "1b", 0, 0.5, 0.2046], ["Sn", "1c", 0.5, 0, 0.5618], ["Sn", "1d", 0.5, 0.5, 0.0635]], "relaxed_in": "r²SCAN", "before_relaxation": {"source": "a calculated one, made by putting other elements into a structure from the Materials Project or the Crystallography Open Database and relaxing it with the learned potential PET-OMat", "space_group": "Pmm2", "cell": {"a": 4.804, "b": 5.339, "c": 12.883}, "sites": [["Ba", "1a", 0, 0, 0], ["Ba", "1b", 0, 0.5, 0.4937], ["Ba", "1c", 0.5, 0, 0.268], ["Ba", "1d", 0.5, 0.5, 0.7684], ["In", "1a", 0, 0, 0.7031], ["Sn", "1b", 0, 0.5, 0.204], ["Sn", "1c", 0.5, 0, 0.5587], ["Sn", "1d", 0.5, 0.5, 0.062]]}}, "values": {"formation_energy_eV_per_atom": -0.787, "energy_above_hull_meV_per_atom": 10, "cohesive_energy_eV_per_atom": 3.33, "band_gap_eV": 0.0, "states_at_fermi_level_per_eV_per_atom": 0.41, "unenhanced_sommerfeld_coefficient_mJ_per_K2_per_mol_of_atoms": 0.96, "density_g_per_cm3": 5.22, "volume_Å3_per_atom": 40.55, "magnetic_order": "none", "formation_energy_with_spin_orbit_eV_per_atom": -0.79, "band_gap_with_spin_orbit_eV": 0.0, "states_at_fermi_level_with_spin_orbit_per_eV_per_atom": 0.4, "dimensions_of_bonding": 3, "is_polar": true, "nearest_neighbours_Å": {"In–Sn": 2.99, "Sn–Sn": 2.99, "Ba–Sn": 3.66, "Ba–In": 3.67}, "neighbours": {"Ba1": "6 Sn (4 at 3.66 and 2 at 3.73 Å), 1 In at 3.81 Å and 8 Ba (2 at 4.20, 4 at 4.62 and 2 at 4.76 Å)", "Ba2": "5 Sn (4 at 3.67 and 1 at 3.73 Å), 2 In at 3.76 Å and 6 Ba (2 at 4.26 and 4 at 4.59 Å)", "Ba3": "7 Sn (4 at 3.66 and 3 at 3.75 Å) and 6 Ba (2 at 4.20 and 4 at 4.59 Å)", "Ba4": "4 In at 3.67 Å, 3 Sn (1 at 3.76 and 2 at 3.77 Å) and 8 Ba (2 at 4.26, 4 at 4.62 and 2 at 4.76 Å)", "In": "2 Sn at 2.99 Å (105° apart) and 7 Ba (4 at 3.67, 2 at 3.76 and 1 at 3.81 Å)", "Sn1 and Sn3": "2 Sn at 2.99 Å (106° apart) and 7 Ba at 3.66 to 3.76 Å", "Sn2": "2 In at 2.99 Å (105° apart) and 7 Ba (4 at 3.67, 1 at 3.75 and 2 at 3.77 Å)"}, "lowest_mixture_of_other_formulas": [{"formula": "BaSn", "space_group": "Cmcm", "share_of_atoms": 0.5, "formation_energy_eV_per_atom": -0.846, "structure_is_from": "the Materials Project"}, {"formula": "Ba3Sn2", "space_group": "P4_32_12", "share_of_atoms": 0.312, "formation_energy_eV_per_atom": -0.802, "structure_is_from": "the Materials Project"}, {"formula": "BaIn2", "space_group": "Imma", "share_of_atoms": 0.188, "formation_energy_eV_per_atom": -0.655, "structure_is_from": "the Materials Project"}], "energy_above_that_mixture_meV_per_atom": 10}, "notes_on_the_results": {"notes": ["The relaxation ended with a net 0.22 μB in its cell of 8 atoms, which counts as only a trace, so the final run had no spin."]}, "run_times": {"relaxation_and_ground_state": ["r²SCAN single point, 3 runs (8 atoms): from 8 s (100 k-points, light settings) to 17 s (32 k-points, spin-polarised) on 4 vCPUs (AMD EPYC), summing to 39 s.", "r²SCAN relaxation, 2 runs (8 atoms): 35 s (288 k-points, 8 steps) and 41 s (120 k-points, spin-polarised, 6 steps) on 16 vCPUs (AMD EPYC).", "r²SCAN single point with band energies (8 atoms, 128 k-points, bands at 152 k-points): 18 s on 16 vCPUs (AMD EPYC).", "r²SCAN single point with density of states (8 atoms, 64 k-points, 512-point k-mesh for the density of states): 15 s on 16 vCPUs (AMD EPYC).", "r²SCAN+SOC single point with density of states (8 atoms, 64 k-points, 512-point k-mesh for the density of states): 45 s on 16 vCPUs (AMD EPYC).", "Together these used 44 vCPU-minutes."]}}